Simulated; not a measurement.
{"material": "amorphous Y₀.₈Ca₀.₂O₁.₄ on GaN", "family": "amorphous insulators on GaN and silicon carbide", "design": {"channel": "GaN", "host": "Y", "guest": "Ca", "share": 0.2, "nitrogen": 0}, "what": "one periodic stack of amorphous Y₀.₈Ca₀.₂O₁.₄ and GaN(0001), with two interfaces", "formula": "Ca9Ga120Y36H18N120O72", "method": "Quenched from the melt with the learned potential PET-MAD, and partly relaxed in r²SCAN with the channel's inner planes held. The barriers use this stack's line-up, HSE06 edges for the channel, and dielectric-dependent PBE0 edges for the vibrating glass. The channel is two mirrored halves, whose backs are capped with hydrogen and face each other across a gap.", "check_against_measurements": {"summary": "Barriers for holes were compared with 18 photoemission values from three groups, mostly of simple oxides on GaN. A change of insulator within one group's values was 0.63 eV off, against 1.03 eV for predicting no change, but among the metal oxides alone it was hardly better than predicting no change. Barriers for electrons failed the same check (1.6 eV off, no better than no change), and oxynitrides, the interface's own dipole and the other properties are unchecked.", "properties": {"barrier for holes": {"bar": "missed, with an error in a change of 0.63 eV, where 0.5 was allowed and predicting no change gives 1.03", "least_change_taken_as_resolved": "0.65 eV"}}, "failed": {"barrier for electrons": "an error in a change of 1.63 eV, against a bar of 0.50 and 1.60 for predicting no change"}}, "known_limit": "Against 12 measured cases on GaN and SiC, ten of this method's conduction edges were within about 0.8 eV, as often high as low. MgO's was about 3 eV too low, and that of an oxide of Al and Ti 1.5 eV too high. So a change in the barrier for electrons between insulators was no better than predicting none.", "caveats": ["By our own rule, a cell is partly crystallised if its cations' strongest Bragg peak is over half a perfect crystal's. Glassy ones have 0.15 to 0.4 of it, and some lie between.", "The hybrid's gaps of these glasses can miss those of real films by about 2 eV either way. Silica's is 9.9 eV against a measured 8.9 (Afanas'ev and Stesmans, 2000), and MgO's barriers on GaN are 2.3 eV for holes and 0.1 for electrons, against a measured 1.2 and 2.8 (Supardan and colleagues, 2019)."], "quench_ps": 13.8, "partly_crystallised": false, "strongest_bragg_peak_of_the_cations": 0.404, "barriers_ev": {"electrons": 1.2, "holes": 1.156}, "r2scan_gap_at_one_k_point_ev": 2.367, "largest_force_left_ev_angstrom": 0.06, "structure_from_learned_potential": {"lattice_angstrom": [[9.567, 5.524, 0.0], [-9.567, 5.524, 0.0], [0.0, 0.0, 48.008]], "sites_fractional": [["Ga", 0.0279, 0.5084, 0.5841], ["Ga", 0.1733, 0.8414, 0.5869], ["Ga", 0.0051, 0.0251, 0.5845], ["Ga", 0.1616, 0.3177, 0.5842], ["Ga", 0.3165, 0.6462, 0.5814], ["Ga", 0.3383, 0.1708, 0.5857], ["Ga", 0.5082, 0.5072, 0.5865], ["Ga", 0.6797, 0.8412, 0.5857], ["Ga", 0.5014, 0.992, 0.5855], ["Ga", 0.6724, 0.3308, 0.5762], ["Ga", 0.842, 0.672, 0.5867], ["Ga", 0.8368, 0.18, 0.5865], ["N", 0.1698, 0.6799, 0.5686], ["N", 0.3409, 0.0046, 0.5723], ["N", 0.1794, 0.1669, 0.5683], ["N", 0.3344, 0.4883, 0.5712], ["N", 0.4974, 0.8205, 0.5731], ["N", 0.5074, 0.3389, 0.5719], ["N", 0.6752, 0.6707, 0.5719], ["N", 0.8354, 0.0133, 0.5705], ["N", 0.6637, 0.1598, 0.5699], ["N", 0.8461, 0.5012, 0.5732], ["N", 0.0047, 0.8461, 0.5743], ["N", 0.005, 0.3356, 0.5704], ["Ga", 0.1669, 0.6691, 0.5291], ["Ga", 0.334, 0.0005, 0.5313], ["Ga", 0.168, 0.1665, 0.5292], ["Ga", 0.3334, 0.4973, 0.5304], ["Ga", 0.5002, 0.8317, 0.5311], ["Ga", 0.4979, 0.3336, 0.5301], ["Ga", 0.6677, 0.6674, 0.5311], ["Ga", 0.8338, 0.0018, 0.5304], ["Ga", 0.6664, 0.163, 0.5293], ["Ga", 0.8374, 0.5029, 0.5302], ["Ga", 0.0016, 0.8362, 0.5319], ["Ga", 0.0001, 0.3328, 0.5302], ["N", 0.0, 0.5, 0.517], ["N", 0.1667, 0.8333, 0.517], ["N", 0.0, 0.0, 0.517], ["N", 0.1667, 0.3333, 0.517], ["N", 0.3333, 0.6667, 0.517], ["N", 0.3333, 0.1667, 0.517], ["N", 0.5, 0.5, 0.517], ["N", 0.6667, 0.8333, 0.517], ["N", 0.5, 0.0, 0.517], ["N", 0.6667, 0.3333, 0.517], ["N", 0.8333, 0.6667, 0.517], ["N", 0.8333, 0.1667, 0.517], ["Ga", 0.0, 0.5, 0.4762], ["Ga", 0.1667, 0.8333, 0.4762], ["Ga", 0.0, 0.0, 0.4762], ["Ga", 0.1667, 0.3333, 0.4762], ["Ga", 0.3333, 0.6667, 0.4762], ["Ga", 0.3333, 0.1667, 0.4762], ["Ga", 0.5, 0.5, 0.4762], ["Ga", 0.6667, 0.8333, 0.4762], ["Ga", 0.5, 0.0, 0.4762], ["Ga", 0.6667, 0.3333, 0.4762], ["Ga", 0.8333, 0.6667, 0.4762], ["Ga", 0.8333, 0.1667, 0.4762], ["N", 0.1667, 0.6667, 0.4629], ["N", 0.3333, 1.0, 0.4629], ["N", 0.1667, 0.1667, 0.4629], ["N", 0.3333, 0.5, 0.4629], ["N", 0.5, 0.8333, 0.4629], ["N", 0.5, 0.3333, 0.4629], ["N", 0.6667, 0.6667, 0.4629], ["N", 0.8333, 1.0, 0.4629], ["N", 0.6667, 0.1667, 0.4629], ["N", 0.8333, 0.5, 0.4629], ["N", 0.0, 0.8333, 0.4629], ["N", 1.0, 0.3333, 0.4629], ["Ga", 0.1667, 0.6667, 0.4221], ["Ga", 0.3333, 1.0, 0.4221], ["Ga", 0.1667, 0.1667, 0.4221], ["Ga", 0.3333, 0.5, 0.4221], ["Ga", 0.5, 0.8333, 0.4221], ["Ga", 0.5, 0.3333, 0.4221], ["Ga", 0.6667, 0.6667, 0.4221], ["Ga", 0.8333, 1.0, 0.4221], ["Ga", 0.6667, 0.1667, 0.4221], ["Ga", 0.8333, 0.5, 0.4221], ["Ga", 0.0, 0.8333, 0.4221], ["Ga", 1.0, 0.3333, 0.4221], ["N", 0.0, 0.5, 0.4088], ["N", 0.1667, 0.8333, 0.4088], ["N", 0.0, 0.0, 0.4088], ["N", 0.1667, 0.3333, 0.4088], ["N", 0.3333, 0.6667, 0.4088], ["N", 0.3333, 0.1667, 0.4088], ["N", 0.5, 0.5, 0.4088], ["N", 0.6667, 0.8333, 0.4088], ["N", 0.5, 0.0, 0.4088], ["N", 0.6667, 0.3333, 0.4088], ["N", 0.8333, 0.6667, 0.4088], ["N", 0.8333, 0.1667, 0.4088], ["Ga", 0.0, 0.5, 0.368], ["Ga", 0.1667, 0.8333, 0.368], ["Ga", 0.0, 0.0, 0.368], ["Ga", 0.1667, 0.3333, 0.368], ["Ga", 0.3333, 0.6667, 0.368], ["Ga", 0.3333, 0.1667, 0.368], ["Ga", 0.5, 0.5, 0.368], ["Ga", 0.6667, 0.8333, 0.368], ["Ga", 0.5, 0.0, 0.368], ["Ga", 0.6667, 0.3333, 0.368], ["Ga", 0.8333, 0.6667, 0.368], ["Ga", 0.8333, 0.1667, 0.368], ["N", 0.1667, 0.6667, 0.3547], ["N", 0.3333, 1.0, 0.3547], ["N", 0.1667, 0.1667, 0.3547], ["N", 0.3333, 0.5, 0.3547], ["N", 0.5, 0.8333, 0.3547], ["N", 0.5, 0.3333, 0.3547], ["N", 0.6667, 0.6667, 0.3547], ["N", 0.8333, 1.0, 0.3547], ["N", 0.6667, 0.1667, 0.3547], ["N", 0.8333, 0.5, 0.3547], ["N", 0.0, 0.8333, 0.3547], ["N", 1.0, 0.3333, 0.3547], ["H", 0.3333, 1.0, 0.3335], ["H", 0.1667, 0.1667, 0.3335], ["H", 0.3333, 0.5, 0.3335], ["H", 0.5, 0.8333, 0.3335], ["H", 0.6667, 0.6667, 0.3335], ["H", 0.6667, 0.1667, 0.3335], ["H", 0.8333, 0.5, 0.3335], ["H", 0.0, 0.8333, 0.3335], ["H", 1.0, 0.3333, 0.3335], ["Ga", 0.9952, 0.5003, 0.999], ["Ga", 0.1555, 0.8261, 0.9997], ["Ga", 0.9983, 0.9982, 0.9982], ["Ga", 0.1683, 0.3375, 0.0001], ["Ga", 0.3294, 0.6697, 0.0009], ["Ga", 0.3251, 0.1572, 0.0003], ["Ga", 0.4948, 0.5017, 0.9981], ["Ga", 0.6665, 0.8353, 0.0086], ["Ga", 0.5026, 0.0002, 0.0004], ["Ga", 0.6626, 0.3377, 0.9992], ["Ga", 0.8313, 0.6713, 0.9978], ["Ga", 0.8384, 0.1702, 0.9976], ["N", 0.1607, 0.6635, 0.014], ["N", 0.3307, 0.9936, 0.0134], ["N", 0.1625, 0.1662, 0.0129], ["N", 0.3332, 0.5039, 0.0136], ["N", 0.4987, 0.8334, 0.0148], ["N", 0.4932, 0.3324, 0.0123], ["N", 0.6629, 0.6652, 0.0132], ["N", 0.8336, 0.0032, 0.0134], ["N", 0.6698, 0.1717, 0.012], ["N", 0.8298, 0.5035, 0.0124], ["N", 0.9938, 0.8337, 0.0136], ["N", 0.9994, 0.3356, 0.013], ["Ga", 0.1653, 0.666, 0.0541], ["Ga", 0.3325, 0.9988, 0.0539], ["Ga", 0.1662, 0.1667, 0.0537], ["Ga", 0.3336, 0.5003, 0.0539], ["Ga", 0.4979, 0.8332, 0.0555], ["Ga", 0.4991, 0.333, 0.0534], ["Ga", 0.6664, 0.6639, 0.0546], ["Ga", 0.8363, 0.0032, 0.0547], ["Ga", 0.6679, 0.168, 0.0532], ["Ga", 0.8334, 0.5006, 0.0534], ["Ga", 0.9992, 0.8334, 0.0538], ["Ga", 0.0002, 0.3342, 0.0536], ["N", 0.0, 0.5, 0.0674], ["N", 0.1667, 0.8333, 0.0674], ["N", 0.0, 0.0, 0.0674], ["N", 0.1667, 0.3333, 0.0674], ["N", 0.3333, 0.6667, 0.0674], ["N", 0.3333, 0.1667, 0.0674], ["N", 0.5, 0.5, 0.0674], ["N", 0.6667, 0.8333, 0.0674], ["N", 0.5, 0.0, 0.0674], ["N", 0.6667, 0.3333, 0.0674], ["N", 0.8333, 0.6667, 0.0674], ["N", 0.8333, 0.1667, 0.0674], ["Ga", 0.0, 0.5, 0.1082], ["Ga", 0.1667, 0.8333, 0.1082], ["Ga", 0.0, 0.0, 0.1082], ["Ga", 0.1667, 0.3333, 0.1082], ["Ga", 0.3333, 0.6667, 0.1082], ["Ga", 0.3333, 0.1667, 0.1082], ["Ga", 0.5, 0.5, 0.1082], ["Ga", 0.6667, 0.8333, 0.1082], ["Ga", 0.5, 0.0, 0.1082], ["Ga", 0.6667, 0.3333, 0.1082], ["Ga", 0.8333, 0.6667, 0.1082], ["Ga", 0.8333, 0.1667, 0.1082], ["N", 0.1667, 0.6667, 0.1215], ["N", 0.3333, 1.0, 0.1215], ["N", 0.1667, 0.1667, 0.1215], ["N", 0.3333, 0.5, 0.1215], ["N", 0.5, 0.8333, 0.1215], ["N", 0.5, 0.3333, 0.1215], ["N", 0.6667, 0.6667, 0.1215], ["N", 0.8333, 1.0, 0.1215], ["N", 0.6667, 0.1667, 0.1215], ["N", 0.8333, 0.5, 0.1215], ["N", 0.0, 0.8333, 0.1215], ["N", 1.0, 0.3333, 0.1215], ["Ga", 0.1667, 0.6667, 0.1623], ["Ga", 0.3333, 1.0, 0.1623], ["Ga", 0.1667, 0.1667, 0.1623], ["Ga", 0.3333, 0.5, 0.1623], ["Ga", 0.5, 0.8333, 0.1623], ["Ga", 0.5, 0.3333, 0.1623], ["Ga", 0.6667, 0.6667, 0.1623], ["Ga", 0.8333, 1.0, 0.1623], ["Ga", 0.6667, 0.1667, 0.1623], ["Ga", 0.8333, 0.5, 0.1623], ["Ga", 0.0, 0.8333, 0.1623], ["Ga", 1.0, 0.3333, 0.1623], ["N", 0.0, 0.5, 0.1756], ["N", 0.1667, 0.8333, 0.1756], ["N", 0.0, 0.0, 0.1756], ["N", 0.1667, 0.3333, 0.1756], ["N", 0.3333, 0.6667, 0.1756], ["N", 0.3333, 0.1667, 0.1756], ["N", 0.5, 0.5, 0.1756], ["N", 0.6667, 0.8333, 0.1756], ["N", 0.5, 0.0, 0.1756], ["N", 0.6667, 0.3333, 0.1756], ["N", 0.8333, 0.6667, 0.1756], ["N", 0.8333, 0.1667, 0.1756], ["Ga", 0.0, 0.5, 0.2164], ["Ga", 0.1667, 0.8333, 0.2164], ["Ga", 0.0, 0.0, 0.2164], ["Ga", 0.1667, 0.3333, 0.2164], ["Ga", 0.3333, 0.6667, 0.2164], ["Ga", 0.3333, 0.1667, 0.2164], ["Ga", 0.5, 0.5, 0.2164], ["Ga", 0.6667, 0.8333, 0.2164], ["Ga", 0.5, 0.0, 0.2164], ["Ga", 0.6667, 0.3333, 0.2164], ["Ga", 0.8333, 0.6667, 0.2164], ["Ga", 0.8333, 0.1667, 0.2164], ["N", 0.1667, 0.6667, 0.2297], ["N", 0.3333, 1.0, 0.2297], ["N", 0.1667, 0.1667, 0.2297], ["N", 0.3333, 0.5, 0.2297], ["N", 0.5, 0.8333, 0.2297], ["N", 0.5, 0.3333, 0.2297], ["N", 0.6667, 0.6667, 0.2297], ["N", 0.8333, 1.0, 0.2297], ["N", 0.6667, 0.1667, 0.2297], ["N", 0.8333, 0.5, 0.2297], ["N", 0.0, 0.8333, 0.2297], ["N", 1.0, 0.3333, 0.2297], ["H", 0.3333, 1.0, 0.251], ["H", 0.1667, 0.1667, 0.251], ["H", 0.3333, 0.5, 0.251], ["H", 0.5, 0.8333, 0.251], ["H", 0.6667, 0.6667, 0.251], ["H", 0.6667, 0.1667, 0.251], ["H", 0.8333, 0.5, 0.251], ["H", 0.0, 0.8333, 0.251], ["H", 1.0, 0.3333, 0.251], ["Y", 0.2881, 0.1403, 0.8253], ["O", 0.6694, 0.0106, 0.7009], ["O", 0.4921, 0.5095, 0.9599], ["O", 0.3287, 0.1813, 0.6241], ["Ca", 0.7256, 0.4916, 0.8049], ["Y", 0.6197, 0.3359, 0.7049], ["O", 0.081, 0.3987, 0.7371], ["O", 0.3144, 0.1283, 0.9623], ["Y", 0.4435, 0.233, 0.7673], ["O", 0.5536, 0.7739, 0.6609], ["O", 0.6877, 0.81, 0.9097], ["O", 0.6045, 0.6267, 0.7876], ["O", 0.8444, 0.642, 0.6242], ["O", 0.6182, 0.898, 0.8156], ["Ca", 0.5113, 0.7023, 0.9387], ["O", 0.113, 0.9879, 0.8514], ["O", 0.4709, 0.141, 0.7285], ["O", 0.3433, 0.8443, 0.6797], ["O", 0.9139, 0.9053, 0.7645], ["Y", 0.1719, 0.5231, 0.9395], ["O", 0.6552, 0.3489, 0.9602], ["O", 0.2179, 0.8656, 0.8999], ["O", 0.3392, 0.3652, 0.762], ["O", 0.2361, 0.0494, 0.7823], ["Y", 0.9787, 0.0875, 0.8546], ["O", 0.238, 0.7965, 0.8278], ["O", 0.2185, 0.027, 0.6759], ["Ca", 0.0413, 0.7444, 0.6598], ["O", 0.1829, 0.5408, 0.612], ["Ca", 0.2768, 0.9449, 0.7136], ["Y", 0.4246, 0.8636, 0.7993], ["O", 0.8076, 0.1831, 0.8554], ["O", 0.6814, 0.7439, 0.7172], ["O", 0.7731, 0.2915, 0.7196], ["Y", 0.2421, 0.3436, 0.7163], ["O", 0.2201, 0.3241, 0.6686], ["Y", 0.6148, 0.0718, 0.742], ["Y", 0.8835, 0.8391, 0.9266], ["O", 0.4127, 0.1348, 0.8581], ["O", 0.8953, 0.6796, 0.9015], ["O", 0.5129, 0.9736, 0.6237], ["O", 0.4611, 0.5861, 0.8513], ["O", 0.8099, 0.6741, 0.9599], ["Y", 0.2452, 0.6112, 0.7519], ["Y", 0.5092, 0.7907, 0.7036], ["Ca", 0.0422, 0.3574, 0.6441], ["O", 0.1301, 0.8087, 0.9625], ["O", 0.0655, 0.6241, 0.7703], ["Ca", 0.0311, 0.1438, 0.7684], ["O", 0.4607, 0.1295, 0.9152], ["O", 0.4506, 0.3839, 0.7059], ["O", 0.42, 0.8445, 0.7486], ["O", 0.6621, 0.4277, 0.7532], ["O", 0.923, 0.0784, 0.8107], ["O", 0.3339, 0.6293, 0.9048], ["Y", 0.7638, 0.1464, 0.8078], ["Y", 0.6114, 0.794, 0.8673], ["Y", 0.0604, 0.83, 0.774], ["Y", 0.7028, 0.0154, 0.6507], ["Y", 0.3744, 0.0328, 0.6488], ["O", 0.7513, 0.8848, 0.6212], ["Y", 0.7811, 0.8376, 0.8022], ["O", 0.981, 0.9957, 0.9605], ["O", 0.9146, 0.146, 0.6653], ["Y", 0.0788, 0.5759, 0.8165], ["O", 0.0575, 0.8145, 0.7281], ["O", 0.9184, 0.8623, 0.6699], ["O", 0.8652, 0.3804, 0.8005], ["O", 0.5186, 0.5225, 0.6245], ["O", 0.0547, 0.1749, 0.6131], ["Y", 0.8941, 0.403, 0.7554], ["Y", 0.2469, 0.076, 0.8905], ["O", 0.9705, 0.5067, 0.6594], ["Y", 0.5584, 0.5585, 0.7423], ["Ca", 0.3475, 0.7347, 0.6418], ["Y", 0.9282, 0.3907, 0.8742], ["O", 0.15, 0.5261, 0.8562], ["O", 0.5057, 0.9147, 0.873], ["Y", 0.7749, 0.4241, 0.6421], ["O", 0.1794, 0.3558, 0.9617], ["O", 0.065, 0.3563, 0.9047], ["Y", 0.8344, 0.522, 0.9354], ["O", 0.02, 0.0398, 0.9006], ["O", 0.5509, 0.0929, 0.787], ["Y", 0.2749, 0.4366, 0.8771], ["O", 0.517, 0.9852, 0.9628], ["O", 0.9072, 0.7276, 0.8089], ["O", 0.3078, 0.2928, 0.9058], ["O", 0.3775, 0.5812, 0.7224], ["Y", 0.3209, 0.9333, 0.943], ["O", 0.8138, 0.2465, 0.6209], ["O", 0.5595, 0.239, 0.6613], ["Y", 0.4052, 0.4904, 0.809], ["Y", 0.7109, 0.7063, 0.6517], ["Y", 0.0788, 0.0923, 0.6576], ["Y", 0.9141, 0.8851, 0.7174], ["Y", 0.0357, 0.1828, 0.9357], ["O", 0.9138, 0.5477, 0.8478], ["Y", 0.2857, 0.7573, 0.8729], ["O", 0.8589, 0.1722, 0.9596], ["O", 0.4818, 0.3345, 0.8091], ["O", 0.7566, 0.3319, 0.9039], ["Y", 0.4336, 0.3627, 0.657], ["Y", 0.4478, 0.312, 0.9399], ["O", 0.2993, 0.6117, 0.7948], ["Ca", 0.8993, 0.1944, 0.7091], ["O", 0.6814, 0.5098, 0.6713], ["O", 0.0538, 0.1209, 0.7196], ["O", 0.3335, 0.6921, 0.9631], ["O", 0.8258, 0.1609, 0.7621], ["Ca", 0.678, 0.175, 0.9419], ["O", 0.8174, 0.8525, 0.8503], ["O", 0.202, 0.8374, 0.6245], ["Y", 0.9536, 0.7585, 0.8572], ["O", 0.2082, 0.2786, 0.8408], ["O", 0.9852, 0.4984, 0.9599], ["Y", 0.5814, 0.1373, 0.8779]]}, "structure_after_r2scan": {"lattice_angstrom": [[9.567, 5.524, 0.0], [-9.567, 5.524, 0.0], [0.0, 0.0, 48.008]], "sites_fractional": [["Ga", 0.0194, 0.5055, 0.5837], ["Ga", 0.1708, 0.8388, 0.5864], ["Ga", 0.0054, 0.0248, 0.5846], ["Ga", 0.1599, 0.318, 0.5845], ["Ga", 0.3144, 0.6433, 0.5818], ["Ga", 0.3408, 0.1722, 0.5854], ["Ga", 0.5071, 0.502, 0.5861], ["Ga", 0.6743, 0.8385, 0.5853], ["Ga", 0.4986, 0.9902, 0.5854], ["Ga", 0.687, 0.3283, 0.5819], ["Ga", 0.8389, 0.6692, 0.5864], ["Ga", 0.8361, 0.1802, 0.5842], ["N", 0.1686, 0.677, 0.5688], ["N", 0.3384, 0.0029, 0.5723], ["N", 0.1789, 0.1678, 0.5688], ["N", 0.3336, 0.4866, 0.5713], ["N", 0.4937, 0.8188, 0.573], ["N", 0.5161, 0.337, 0.5731], ["N", 0.6726, 0.6695, 0.572], ["N", 0.8344, 0.01, 0.5708], ["N", 0.6608, 0.1533, 0.5693], ["N", 0.8469, 0.506, 0.5716], ["N", 0.0027, 0.845, 0.5744], ["N", 0.0054, 0.3357, 0.5698], ["Ga", 0.1664, 0.6686, 0.5293], ["Ga", 0.3339, 0.0005, 0.5313], ["Ga", 0.1683, 0.1668, 0.5295], ["Ga", 0.3334, 0.4971, 0.5305], ["Ga", 0.4994, 0.8316, 0.5312], ["Ga", 0.5015, 0.3337, 0.5313], ["Ga", 0.6675, 0.6671, 0.5312], ["Ga", 0.8335, 0.0015, 0.5304], ["Ga", 0.6655, 0.164, 0.5294], ["Ga", 0.8358, 0.5021, 0.5305], ["Ga", 0.0008, 0.8355, 0.532], ["Ga", 0.0006, 0.3334, 0.5297], ["N", 0.0, 0.5, 0.517], ["N", 0.1667, 0.8333, 0.517], ["N", 0.0, 0.0, 0.517], ["N", 0.1667, 0.3333, 0.517], ["N", 0.3333, 0.6667, 0.517], ["N", 0.3333, 0.1667, 0.517], ["N", 0.5, 0.5, 0.517], ["N", 0.6667, 0.8333, 0.517], ["N", 0.5, 0.0, 0.517], ["N", 0.6667, 0.3333, 0.517], ["N", 0.8333, 0.6667, 0.517], ["N", 0.8333, 0.1667, 0.517], ["Ga", 0.0, 0.5, 0.4762], ["Ga", 0.1667, 0.8333, 0.4762], ["Ga", 0.0, 0.0, 0.4762], ["Ga", 0.1667, 0.3333, 0.4762], ["Ga", 0.3333, 0.6667, 0.4762], ["Ga", 0.3333, 0.1667, 0.4762], ["Ga", 0.5, 0.5, 0.4762], ["Ga", 0.6667, 0.8333, 0.4762], ["Ga", 0.5, 0.0, 0.4762], ["Ga", 0.6667, 0.3333, 0.4762], ["Ga", 0.8333, 0.6667, 0.4762], ["Ga", 0.8333, 0.1667, 0.4762], ["N", 0.1667, 0.6667, 0.4629], ["N", 0.3333, 1.0, 0.4629], ["N", 0.1667, 0.1667, 0.4629], ["N", 0.3333, 0.5, 0.4629], ["N", 0.5, 0.8333, 0.4629], ["N", 0.5, 0.3333, 0.4629], ["N", 0.6667, 0.6667, 0.4629], ["N", 0.8333, 1.0, 0.4629], ["N", 0.6667, 0.1667, 0.4629], ["N", 0.8333, 0.5, 0.4629], ["N", 0.0, 0.8333, 0.4629], ["N", 1.0, 0.3333, 0.4629], ["Ga", 0.1667, 0.6667, 0.4221], ["Ga", 0.3333, 1.0, 0.4221], ["Ga", 0.1667, 0.1667, 0.4221], ["Ga", 0.3333, 0.5, 0.4221], ["Ga", 0.5, 0.8333, 0.4221], ["Ga", 0.5, 0.3333, 0.4221], ["Ga", 0.6667, 0.6667, 0.4221], ["Ga", 0.8333, 1.0, 0.4221], ["Ga", 0.6667, 0.1667, 0.4221], ["Ga", 0.8333, 0.5, 0.4221], ["Ga", 0.0, 0.8333, 0.4221], ["Ga", 1.0, 0.3333, 0.4221], ["N", 0.0, 0.5, 0.4088], ["N", 0.1667, 0.8333, 0.4088], ["N", 0.0, 0.0, 0.4088], ["N", 0.1667, 0.3333, 0.4088], ["N", 0.3333, 0.6667, 0.4088], ["N", 0.3333, 0.1667, 0.4088], ["N", 0.5, 0.5, 0.4088], ["N", 0.6667, 0.8333, 0.4088], ["N", 0.5, 0.0, 0.4088], ["N", 0.6667, 0.3333, 0.4088], ["N", 0.8333, 0.6667, 0.4088], ["N", 0.8333, 0.1667, 0.4088], ["Ga", 0.0, 0.5, 0.368], ["Ga", 0.1667, 0.8333, 0.368], ["Ga", 0.0, 0.0, 0.368], ["Ga", 0.1667, 0.3333, 0.368], ["Ga", 0.3333, 0.6667, 0.368], ["Ga", 0.3333, 0.1667, 0.368], ["Ga", 0.5, 0.5, 0.368], ["Ga", 0.6667, 0.8333, 0.368], ["Ga", 0.5, 0.0, 0.368], ["Ga", 0.6667, 0.3333, 0.368], ["Ga", 0.8333, 0.6667, 0.368], ["Ga", 0.8333, 0.1667, 0.368], ["N", 0.1667, 0.6667, 0.3547], ["N", 0.3333, 1.0, 0.3547], ["N", 0.1667, 0.1667, 0.3547], ["N", 0.3333, 0.5, 0.3547], ["N", 0.5, 0.8333, 0.3547], ["N", 0.5, 0.3333, 0.3547], ["N", 0.6667, 0.6667, 0.3547], ["N", 0.8333, 1.0, 0.3547], ["N", 0.6667, 0.1667, 0.3547], ["N", 0.8333, 0.5, 0.3547], ["N", 0.0, 0.8333, 0.3547], ["N", 1.0, 0.3333, 0.3547], ["H", 0.3333, 1.0, 0.3335], ["H", 0.1667, 0.1667, 0.3335], ["H", 0.3333, 0.5, 0.3335], ["H", 0.5, 0.8333, 0.3335], ["H", 0.6667, 0.6667, 0.3335], ["H", 0.6667, 0.1667, 0.3335], ["H", 0.8333, 0.5, 0.3335], ["H", 0.0, 0.8333, 0.3335], ["H", 1.0, 0.3333, 0.3335], ["Ga", 0.9926, 0.4992, 0.9992], ["Ga", 0.1546, 0.8256, 0.9998], ["Ga", 0.9974, 0.9979, 0.9981], ["Ga", 0.1666, 0.3373, 1.0], ["Ga", 0.3272, 0.6682, 0.0009], ["Ga", 0.3245, 0.1564, 0.0005], ["Ga", 0.4934, 0.4987, 0.9983], ["Ga", 0.6657, 0.8345, 0.0085], ["Ga", 0.501, 0.9991, 0.0003], ["Ga", 0.6605, 0.3359, 0.9992], ["Ga", 0.83, 0.6704, 0.9983], ["Ga", 0.8368, 0.1691, 0.9977], ["N", 0.1589, 0.6622, 0.014], ["N", 0.3297, 0.9926, 0.0135], ["N", 0.1618, 0.1663, 0.0127], ["N", 0.3322, 0.503, 0.0136], ["N", 0.4973, 0.8322, 0.0146], ["N", 0.4921, 0.3308, 0.0127], ["N", 0.6614, 0.6641, 0.0133], ["N", 0.8329, 0.0025, 0.0134], ["N", 0.6684, 0.1704, 0.012], ["N", 0.8276, 0.5021, 0.0126], ["N", 0.993, 0.8334, 0.0137], ["N", 0.9979, 0.335, 0.013], ["Ga", 0.1649, 0.6659, 0.054], ["Ga", 0.3325, 0.9987, 0.0538], ["Ga", 0.166, 0.1668, 0.0535], ["Ga", 0.3333, 0.5001, 0.0538], ["Ga", 0.4976, 0.8331, 0.0553], ["Ga", 0.4989, 0.3328, 0.0534], ["Ga", 0.6662, 0.6637, 0.0545], ["Ga", 0.8363, 0.0032, 0.0545], ["Ga", 0.6677, 0.1679, 0.0531], ["Ga", 0.833, 0.5004, 0.0534], ["Ga", 0.9991, 0.8335, 0.0537], ["Ga", 1.0, 0.3341, 0.0535], ["N", 0.0, 0.5, 0.0674], ["N", 0.1667, 0.8333, 0.0674], ["N", 0.0, 0.0, 0.0674], ["N", 0.1667, 0.3333, 0.0674], ["N", 0.3333, 0.6667, 0.0674], ["N", 0.3333, 0.1667, 0.0674], ["N", 0.5, 0.5, 0.0674], ["N", 0.6667, 0.8333, 0.0674], ["N", 0.5, 0.0, 0.0674], ["N", 0.6667, 0.3333, 0.0674], ["N", 0.8333, 0.6667, 0.0674], ["N", 0.8333, 0.1667, 0.0674], ["Ga", 0.0, 0.5, 0.1082], ["Ga", 0.1667, 0.8333, 0.1082], ["Ga", 0.0, 0.0, 0.1082], ["Ga", 0.1667, 0.3333, 0.1082], ["Ga", 0.3333, 0.6667, 0.1082], ["Ga", 0.3333, 0.1667, 0.1082], ["Ga", 0.5, 0.5, 0.1082], ["Ga", 0.6667, 0.8333, 0.1082], ["Ga", 0.5, 0.0, 0.1082], ["Ga", 0.6667, 0.3333, 0.1082], ["Ga", 0.8333, 0.6667, 0.1082], ["Ga", 0.8333, 0.1667, 0.1082], ["N", 0.1667, 0.6667, 0.1215], ["N", 0.3333, 1.0, 0.1215], ["N", 0.1667, 0.1667, 0.1215], ["N", 0.3333, 0.5, 0.1215], ["N", 0.5, 0.8333, 0.1215], ["N", 0.5, 0.3333, 0.1215], ["N", 0.6667, 0.6667, 0.1215], ["N", 0.8333, 1.0, 0.1215], ["N", 0.6667, 0.1667, 0.1215], ["N", 0.8333, 0.5, 0.1215], ["N", 0.0, 0.8333, 0.1215], ["N", 1.0, 0.3333, 0.1215], ["Ga", 0.1667, 0.6667, 0.1623], ["Ga", 0.3333, 1.0, 0.1623], ["Ga", 0.1667, 0.1667, 0.1623], ["Ga", 0.3333, 0.5, 0.1623], ["Ga", 0.5, 0.8333, 0.1623], ["Ga", 0.5, 0.3333, 0.1623], ["Ga", 0.6667, 0.6667, 0.1623], ["Ga", 0.8333, 1.0, 0.1623], ["Ga", 0.6667, 0.1667, 0.1623], ["Ga", 0.8333, 0.5, 0.1623], ["Ga", 0.0, 0.8333, 0.1623], ["Ga", 1.0, 0.3333, 0.1623], ["N", 0.0, 0.5, 0.1756], ["N", 0.1667, 0.8333, 0.1756], ["N", 0.0, 0.0, 0.1756], ["N", 0.1667, 0.3333, 0.1756], ["N", 0.3333, 0.6667, 0.1756], ["N", 0.3333, 0.1667, 0.1756], ["N", 0.5, 0.5, 0.1756], ["N", 0.6667, 0.8333, 0.1756], ["N", 0.5, 0.0, 0.1756], ["N", 0.6667, 0.3333, 0.1756], ["N", 0.8333, 0.6667, 0.1756], ["N", 0.8333, 0.1667, 0.1756], ["Ga", 0.0, 0.5, 0.2164], ["Ga", 0.1667, 0.8333, 0.2164], ["Ga", 0.0, 0.0, 0.2164], ["Ga", 0.1667, 0.3333, 0.2164], ["Ga", 0.3333, 0.6667, 0.2164], ["Ga", 0.3333, 0.1667, 0.2164], ["Ga", 0.5, 0.5, 0.2164], ["Ga", 0.6667, 0.8333, 0.2164], ["Ga", 0.5, 0.0, 0.2164], ["Ga", 0.6667, 0.3333, 0.2164], ["Ga", 0.8333, 0.6667, 0.2164], ["Ga", 0.8333, 0.1667, 0.2164], ["N", 0.1667, 0.6667, 0.2297], ["N", 0.3333, 1.0, 0.2297], ["N", 0.1667, 0.1667, 0.2297], ["N", 0.3333, 0.5, 0.2297], ["N", 0.5, 0.8333, 0.2297], ["N", 0.5, 0.3333, 0.2297], ["N", 0.6667, 0.6667, 0.2297], ["N", 0.8333, 1.0, 0.2297], ["N", 0.6667, 0.1667, 0.2297], ["N", 0.8333, 0.5, 0.2297], ["N", 0.0, 0.8333, 0.2297], ["N", 1.0, 0.3333, 0.2297], ["H", 0.3333, 1.0, 0.251], ["H", 0.1667, 0.1667, 0.251], ["H", 0.3333, 0.5, 0.251], ["H", 0.5, 0.8333, 0.251], ["H", 0.6667, 0.6667, 0.251], ["H", 0.6667, 0.1667, 0.251], ["H", 0.8333, 0.5, 0.251], ["H", 0.0, 0.8333, 0.251], ["H", 1.0, 0.3333, 0.251], ["Y", 0.2629, 0.1243, 0.8255], ["O", 0.6546, 0.9932, 0.7025], ["O", 0.4877, 0.4999, 0.96], ["O", 0.3259, 0.1835, 0.6235], ["Ca", 0.6929, 0.4806, 0.8029], ["Y", 0.5919, 0.3285, 0.7056], ["O", 0.052, 0.384, 0.7377], ["O", 0.3139, 0.1255, 0.9626], ["Y", 0.4128, 0.215, 0.7674], ["O", 0.5245, 0.7538, 0.6622], ["O", 0.6737, 0.7999, 0.911], ["O", 0.5749, 0.6117, 0.7885], ["O", 0.8312, 0.6395, 0.6246], ["O", 0.5936, 0.8928, 0.8129], ["Ca", 0.4983, 0.688, 0.9392], ["O", 0.0883, 0.9734, 0.8517], ["O", 0.4428, 0.1284, 0.7281], ["O", 0.3362, 0.8502, 0.6801], ["O", 0.8883, 0.9002, 0.7644], ["Y", 0.1612, 0.5222, 0.9392], ["O", 0.6491, 0.3431, 0.9603], ["O", 0.2054, 0.8575, 0.9003], ["O", 0.304, 0.3438, 0.7615], ["O", 0.2121, 0.0293, 0.7827], ["Y", 0.9555, 0.0774, 0.8543], ["O", 0.219, 0.7867, 0.8276], ["O", 0.1845, 0.0061, 0.6731], ["Ca", 0.0238, 0.7535, 0.659], ["O", 0.1797, 0.5369, 0.6123], ["Ca", 0.2488, 0.9367, 0.7125], ["Y", 0.3984, 0.8548, 0.7976], ["O", 0.789, 0.1748, 0.8555], ["O", 0.6483, 0.7289, 0.7205], ["O", 0.7433, 0.2794, 0.7201], ["Y", 0.2148, 0.334, 0.7161], ["O", 0.1957, 0.3181, 0.6685], ["Y", 0.5898, 0.0621, 0.7416], ["Y", 0.8727, 0.8357, 0.9272], ["O", 0.39, 0.1211, 0.8581], ["O", 0.8773, 0.6746, 0.9017], ["O", 0.5037, 0.9758, 0.6241], ["O", 0.4418, 0.5726, 0.8516], ["O", 0.806, 0.6725, 0.9605], ["Y", 0.2142, 0.5999, 0.7517], ["Y", 0.4824, 0.7757, 0.7051], ["Ca", 0.0319, 0.3633, 0.6434], ["O", 0.1292, 0.808, 0.9628], ["O", 0.0369, 0.6132, 0.7702], ["Ca", 0.0014, 0.1373, 0.7679], ["O", 0.4483, 0.124, 0.9147], ["O", 0.4212, 0.3719, 0.7057], ["O", 0.3932, 0.8326, 0.7481], ["O", 0.6308, 0.4144, 0.7538], ["O", 0.9001, 0.0705, 0.8104], ["O", 0.3263, 0.6246, 0.9041], ["Y", 0.738, 0.1358, 0.8078], ["Y", 0.5882, 0.778, 0.8696], ["Y", 0.0305, 0.8184, 0.7734], ["Y", 0.6679, 0.988, 0.6532], ["Y", 0.3591, 0.0307, 0.6483], ["O", 0.7251, 0.8765, 0.6219], ["Y", 0.7523, 0.8276, 0.802], ["O", 0.9801, 0.9958, 0.9605], ["O", 0.8794, 0.1525, 0.6622], ["Y", 0.057, 0.5669, 0.8166], ["O", 0.0284, 0.8088, 0.7276], ["O", 0.8833, 0.8593, 0.6706], ["O", 0.8375, 0.3706, 0.801], ["O", 0.5077, 0.5149, 0.6243], ["O", 0.0421, 0.1729, 0.6134], ["Y", 0.8662, 0.3903, 0.756], ["Y", 0.2254, 0.0636, 0.8904], ["O", 0.9668, 0.5159, 0.6608], ["Y", 0.5241, 0.5414, 0.7437], ["Ca", 0.3201, 0.7261, 0.6428], ["Y", 0.9124, 0.3832, 0.8742], ["O", 0.135, 0.5162, 0.8557], ["O", 0.4901, 0.9065, 0.8736], ["Y", 0.7655, 0.4303, 0.6453], ["O", 0.1728, 0.3583, 0.9617], ["O", 0.0518, 0.3546, 0.9052], ["Y", 0.8238, 0.5179, 0.9355], ["O", 0.0008, 0.0318, 0.9004], ["O", 0.5252, 0.0849, 0.786], ["Y", 0.2552, 0.4254, 0.8776], ["O", 0.5134, 0.9842, 0.9627], ["O", 0.8772, 0.7152, 0.8086], ["O", 0.2823, 0.2777, 0.9075], ["O", 0.3464, 0.5669, 0.723], ["Y", 0.317, 0.9288, 0.9425], ["O", 0.8067, 0.3025, 0.6127], ["O", 0.5414, 0.2357, 0.6625], ["Y", 0.3753, 0.4759, 0.8097], ["Y", 0.6858, 0.6951, 0.6505], ["Y", 0.0447, 0.0869, 0.6608], ["Y", 0.8767, 0.8716, 0.7177], ["Y", 0.0332, 0.1823, 0.9352], ["O", 0.9044, 0.5447, 0.8491], ["Y", 0.2686, 0.7496, 0.872], ["O", 0.8546, 0.1694, 0.9597], ["O", 0.4511, 0.3203, 0.8088], ["O", 0.7419, 0.3268, 0.9037], ["Y", 0.4114, 0.356, 0.6564], ["Y", 0.4395, 0.3037, 0.9389], ["O", 0.2718, 0.5982, 0.794], ["Ca", 0.8729, 0.1916, 0.7073], ["O", 0.6625, 0.509, 0.673], ["O", 0.0222, 0.1089, 0.7146], ["O", 0.3261, 0.6874, 0.9631], ["O", 0.8001, 0.1532, 0.7624], ["Ca", 0.6751, 0.172, 0.9413], ["O", 0.7895, 0.8432, 0.85], ["O", 0.1923, 0.8318, 0.6244], ["Y", 0.9259, 0.7476, 0.8568], ["O", 0.1848, 0.2629, 0.8424], ["O", 0.9764, 0.4965, 0.9602], ["Y", 0.5639, 0.1291, 0.8773]]}, "definitions": "The barrier for holes is the channel's valence edge less the insulator's, and that for electrons is the insulator's conduction edge less the channel's. By our own rule, the glass's valence edge passes over one filled level for every 20 anions, which in oxides usually puts it 0.2 to 0.7 eV under the highest, and with nitrogen can put it further. Its conduction edge passes over up to as many empty levels that are spread over fewer than ten atoms.", "run_times": ["r²SCAN and HSE06 on the channel's crystal (4 atoms): 11 s on 16 vCPUs (Intel Xeon).", "melt, quench and vibrations of the glass with PET-MAD, 6 runs (96 atoms): 1,374 to 2,374 s each on 4 vCPUs (AMD EPYC).", "r²SCAN relaxation of the glass in the DFT code, 6 runs (96 atoms): 204 to 622 s each on 16 vCPUs (AMD EPYC, Intel Xeon).", "levels of the glass in the DFT code, once with HSE06 and twice with dielectric-dependent PBE0, 6 runs (96 atoms): 176 to 250 s each on 16 vCPUs (AMD EPYC).", "melt and quench of the insulator on the channel with PET-MAD, 10 runs (285 atoms): 653 to 2,272 s each on 16 vCPUs (AMD EPYC, Intel Xeon).", "r²SCAN relaxation of the stack in the DFT code, 10 runs (375 atoms): 393 to 1,110 s each on 16 vCPUs (AMD EPYC, Intel Xeon)."]}